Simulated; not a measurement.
{"formula": "Ba2ZnBiAs", "space_group": "P2_1/m", "property": "Seebeck coefficient against doping and temperature", "of": {"carriers": "electrons"}, "method": {"name": "Boltzmann equation at a constant relaxation time, on HSE06's bands with spin–orbit coupling, as our own script fitted them to its levels and r²SCAN's", "program": "The DFT code and BoltzTraP2 26.3.1", "known_error": "In our tests on 16 doped crystals with gaps under 1 eV in r²SCAN, it missed 66 measured coefficients by 20 μV/K in the median, and nine in ten by under 70. Our checks add no k-points between the lines that a note describes, so a value can occasionally be off by several times what they show, above all where many bands cross near an edge, as in a supercell."}, "notes": ["The undoped values hang on the gap, and the coefficient above all on the assumption that electrons and holes have the same relaxation time. At 300 K they hold only for a perfect crystal, since a real one's defects can outnumber so few carriers.", "Each mass is that of one parabolic band with as many electrons and the same conductivity or Seebeck coefficient. Those are of the electrons alone, and count the undoped crystal's own among them.", "The values without an axis are for grains of all orientations side by side. In so low a symmetry the axes are the conductivity's principal ones, which are found anew at each doping and temperature.", "While one sign of carrier conducts, the coefficient depends on how the relaxation time changes with energy, and not on its length. The second set of values has scattering in proportion to the density of states, which in doped crystals missed measurements by more, nearly always falling short, and sometimes had the wrong sign.", "The highest power factor is sought among the dopings of 10¹⁷ to 10²¹ per cm³ that give the coefficient the carriers' own sign, and leave the Fermi level within 0.5 eV of the gap.", "Doping only moves the Fermi level in the static crystal's bands, which is crude at 10²¹ per cm³. Phonon drag and polarons are left out, and whether the crystal can be so doped or so heated isn't calculated.", "The remaining notes are on the crystal's structure and ground state.", "Without spin–orbit coupling, the gap in r²SCAN+rVV10 of a compound of Pb, Bi or Po can be far wider than the real one, as it is in PbTe and Bi₂Te₃.", "With spin–orbit coupling a gap in r²SCAN+rVV10 is usually too narrow, so it needn't be nearer the real one than the gap without."], "caution": "Some of these results are doubtful; see the notes after them.", "values": {"net_doping_per_cm3": [1e+18, 1e+19, 1e+20, 1e+21], "seebeck_coefficient_microvolt_per_K": {"300 K": [-560, -364, -181, -52], "600 K": [-575, -457, -264, -98], "900 K": [39, -402, -311, -131]}, "seebeck_coefficient_with_scattering_by_density_of_states_microvolt_per_K": {"300 K": [-475, -283, -123, -20], "600 K": [39, -377, -201, -56], "900 K": [322, 123, -239, -92]}, "seebeck_coefficient_by_axis_microvolt_per_K": {"best conducting": {"300 K": [-558, -363, -183, -63], "600 K": [-544, -468, -277, -116], "900 K": [128, -375, -329, -151]}, "second": {"300 K": [-567, -370, -182, -43], "600 K": [-618, -449, -254, -77], "900 K": [-190, -452, -293, -104]}, "third": {"300 K": [-554, -358, -174, -36], "600 K": [-587, -442, -248, -72], "900 K": [-95, -406, -287, -102]}}, "conductivity_over_relaxation_time_1e18_per_ohm_m_s": {"300 K": [0.053, 0.52, 5.1, 39], "600 K": [0.049, 0.45, 4.4, 36], "900 K": [0.27, 0.45, 3.9, 33]}, "conductivity_over_relaxation_time_by_axis_1e18_per_ohm_m_s": {"best conducting": {"300 K": [0.075, 0.74, 7.1, 61], "600 K": [0.075, 0.67, 6.6, 59], "900 K": [0.56, 0.75, 6.1, 57]}, "second": {"300 K": [0.05, 0.51, 5.0, 37], "600 K": [0.045, 0.43, 4.2, 31], "900 K": [0.15, 0.38, 3.4, 26]}, "third": {"300 K": [0.033, 0.32, 3.1, 20], "600 K": [0.028, 0.26, 2.5, 17], "900 K": [0.11, 0.23, 2.0, 15]}}, "undoped_seebeck_coefficient_microvolt_per_K": {"300 K": 471, "600 K": 213, "900 K": 130}, "undoped_seebeck_coefficient_with_scattering_by_density_of_states_microvolt_per_K": {"300 K": 948, "600 K": 474, "900 K": 315}, "undoped_seebeck_coefficient_by_axis_microvolt_per_K": {"best conducting": {"300 K": 656, "600 K": 321, "900 K": 203}, "second": {"300 K": -18, "600 K": -82, "900 K": -47}, "third": {"300 K": 160, "600 K": 29, "900 K": -47}}, "undoped_conductivity_over_relaxation_time_1e18_per_ohm_m_s": {"300 K": 3.3e-05, "600 K": 0.026, "900 K": 0.3}, "undoped_conductivity_over_relaxation_time_by_axis_1e18_per_ohm_m_s": {"best conducting": {"300 K": 6.8e-05, "600 K": 0.054, "900 K": 0.63}, "second": {"300 K": 1.7e-05, "600 K": 0.013, "900 K": 0.15}, "third": {"300 K": 1.3e-05, "600 K": 0.01, "900 K": 0.11}}, "undoped_carriers_of_each_sign_per_cm3": {"300 K": 150000000000000.0, "600 K": 1.5e+17, "900 K": 2.1e+18}, "fermi_level_above_the_conduction_band_bottom_eV": {"300 K": [-0.09, -0.03, 0.04, 0.19], "600 K": [-0.26, -0.14, -0.01, 0.17], "900 K": [-0.37, -0.26, -0.08, 0.15]}, "conductivity_mass_in_electron_masses": {"300 K": [0.53, 0.54, 0.56, 0.72], "600 K": [0.62, 0.62, 0.64, 0.79], "900 K": [0.72, 0.72, 0.73, 0.86]}, "seebeck_mass_in_electron_masses": {"300 K": [1.7, 1.7, 1.7, 1.8], "600 K": [1.8, 1.8, 1.8, 1.7], "900 K": [1.7, 1.7, 1.7, 1.7]}, "highest_power_factor_over_relaxation_time_1e10_W_per_m_K2_s": {"300 K": 18, "600 K": 41, "900 K": 60}, "doping_at_that_power_factor_per_cm3": {"300 K": 2e+20, "600 K": 4e+20, "900 K": 6e+20}, "seebeck_coefficient_at_that_power_factor_microvolt_per_K": {"300 K": -136, "600 K": -158, "900 K": -168}, "gap_of_these_bands_eV": 0.57}, "structure": {"cell": {"a": 7.86, "b": 4.691, "c": 10.046, "beta": 106.4}, "sites": [["Ba", "2e", 0.1993, 0.25, 0.3982], ["Ba", "2e", 0.2369, 0.25, 0.9682], ["Zn", "2e", 0.5179, 0.25, 0.7378], ["Bi", "2e", 0.6798, 0.25, 0.3036], ["As", "2e", 0.8286, 0.25, 0.8261]], "relaxed_in": "r²SCAN+rVV10", "starting_structure": "a calculated one from the Alexandria database"}, "ground_state": {"method": "r²SCAN+rVV10", "program": "dft", "energy_above_hull_meV_per_atom": 26, "magnetic_order": "none"}, "notes_on_the_results": {"notes": ["The bands are r²SCAN's, corrected by a fit to HSE06's own levels at 36 k-points. Near the edges the fit misses a point that is left out of it by about 8 meV, on average.", "The bands have a gap of 0.57 eV, against a gap of 0.38 eV in r²SCAN with spin–orbit coupling. HSE06 was made self-consistent on a thin k-mesh, which can widen a narrow gap by about 0.05 eV.", "Within 0.3 eV of their bottom, the conduction bands have minima at Γ (one valley), at a point near k = (0.29, 0.48, −0.19) (2 valleys, 0.01 eV higher), at a point near k = (0.29, 0.5, −0.23) (2 valleys, 0.03 eV higher) and at Γ (one valley, 0.14 eV higher). Here k is in the reciprocal axes of the conventional cell. Valleys with a barrier of under 15 meV between them count as one. Where two bands cross, the interpolation can make the crossing look like a valley.", "The sums count the calculated bands' states within 1.2 eV of the band edges, with BoltzTraP2's limit on the Fermi function's argument (fd._FD_XMAX) set to 60. For the second set, our script finds the mean squared velocity at each energy in bins of 0.005 meV, on up to eight randomly shifted k-meshes.", "BoltzTraP2 interpolated the bands from 933 k-points that symmetry leaves distinct, and misses further points near the edges by about 1 meV. The crystal's lattice planes lie up to 9.6 Å apart, so each k-point near a band edge was put on a line of 12 across the zone, at right angles to those planes. As a check, the sums were repeated with lines of half as many, and with a Fourier series that is smoother from one line to the next, each time with other random shifts. That changes the given tables of Seebeck coefficients and conductivities by 3% or less, with a coefficient's size taken as at least 86 μV/K and at most 500.", "The undoped crystal's own electrons and holes change the coefficient by 10 μV/K or more up to 10¹⁸ per cm³ at 600 K and up to 10¹⁹ at 900 K, and the second set's often at heavier doping and lower temperature too. Those values, of which some even have their sign reversed, hang on the gap, and on giving electrons and holes the same relaxation time."]}, "run_times": {"this_property": ["r²SCAN single point, 2 runs (10 atoms): 13 s (32 k-points) and 28 s (120 k-points) on 4 vCPUs (AMD EPYC).", "r²SCAN single point with band energies (10 atoms, 60 k-points, bands at 119 k-points): 15 s on 16 vCPUs (AMD EPYC).", "r²SCAN single point with band energies (10 atoms, 60 k-points, bands at 20 k-points): 22 s on 4 vCPUs (AMD EPYC).", "r²SCAN+SOC single point with band energies, 8 runs (10 atoms, 48 k-points): from 15 s (bands at 6 k-points) to 63 s (bands at 61 k-points) on 16 vCPUs, summing to 4.2 min.", "Gaussian-process model of a hybrid's correction to the bands, 3 runs: 1 to 2 s each on 4 vCPUs (Intel Xeon), summing to 4 s.", "HSE06+SOC single point with band energies, 2 runs (10 atoms, 12 k-points, light settings): 2.0 min (bands at 18 k-points) and 2.0 min (bands at 12 k-points) on 16 vCPUs (AMD EPYC).", "r²SCAN+SOC single point with band energies, 5 runs (10 atoms, 48 k-points): from 54 s (bands at 114 k-points) to 1.8 min (bands at 115 k-points) on 16 vCPUs (Intel Xeon), summing to 5.9 min.", "BoltzTraP2, band interpolation and Boltzmann transport, 3 runs (10 atoms, 8 bands): from 23 s (933 irreducible k-points) to 42 s (813 irreducible k-points) on 4 vCPUs (AMD EPYC), summing to 1.7 min.", "BoltzTraP2, band interpolation and search for valleys (10 atoms, 8 bands, 365 irreducible k-points): 15 s on 4 vCPUs (AMD EPYC).", "Together these used 4.0 vCPU-hours."]}}